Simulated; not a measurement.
{"material": "amorphous Zr₀.₇La₀.₃O₁.₈₅ on Si", "family": "amorphous insulators on silicon, germanium and other cubic channels", "design": {"channel": "Si", "host": "Zr", "guest": "La", "share": 0.3, "nitrogen": 0}, "what": "one periodic stack of amorphous Zr₀.₇La₀.₃O₁.₈₅ and Si(001), with two interfaces", "formula": "La12Zr28O90Si88", "method": "A stack is periodic, with two abrupt interfaces on Si(001), and has no native oxide, interlayer, hydrogen or fixed charge. The insulator has just enough extra anions to take the electrons of the faces' cut bonds. The insulator was melted and quenched between the faces by the learned potential PET-MAD, with every mass set to 25 u, under restraints that keep the channel whole, its back bonds free of anions, the anions apart and the film unpolarised. Then r²SCAN relaxed it for up to about eight steps at one k-point, with the channel's inner planes held, and lined up the two sides by the potentials at their atoms. The insulator's edges are medians over 6 cells of the glass alone, which PET-MAD quenched and r²SCAN relaxed. They are from PBE0 with 1/ε∞ of exact exchange, in one snapshot of PET-MAD's zero-point and 300 K vibrations. The channel's edges are HSE06's at r²SCAN's lattice, with the valence edge raised as spin–orbit coupling raises r²SCAN's. The code is our DFT code, but for the channel's lattice and spin–orbit shift and the glass's ε∞, which are VASP's.", "check_against_measurements": {"summary": "This method failed its check, against internal photoemission from one group on 12 channels and photoemission from seven groups on silicon. Between channels, a change in the insulator's conduction edge over the channel's valence edge was 0.68 eV off (root mean square), where 0.5 was allowed and predicting no change gives 0.70. A change of insulator was 0.69 eV off for electrons, against 0.64, and 0.87 for holes, against 0.92. Without silica, both were about twice as far off as predicting no change. Against internal photoemission, the conduction edges of insulators other than silica lay 0.5 eV too low on silicon, on average, and 0.5 eV too high on germanium. Barriers for holes were 0.7 eV too high on average, and Al₂O₃'s and HfO₂'s on silicon 0.9 to 2.3 eV too high. Nine of the alloy channels weren't compared, SiGe among them. The channel's gap, which the barrier for electrons subtracts, is unchecked, as are the density, the permittivity and the bonds.", "properties": {}}, "caveats": ["The potential feels no long-range field, and it sets where the ions near the interface end up, and so the interface's dipole. Melting eight pairs again in r²SCAN moved their mean barriers by up to 0.7 eV, and the standard errors leave that out.", "A stack has a gap if r²SCAN gives it over 0.3 eV at its one k-point. The others are averaged in, and the mean is unsound if they are the majority.", "By our own rule, a cell is partly crystallised if its cations' strongest Bragg peak is over half a perfect crystal's. Glassy ones have 0.15 to 0.4 of it, and some lie between.", "The hybrid's gaps of these glasses can miss those of real films by about 2 eV either way. Silica's is 9.9 eV against a measured 8.9 (Afanas'ev and Stesmans, 2000)."], "why_null": "On silicon, melts by this potential put the conduction edges of Al₂O₃, AlN and ZrO₂ 0.9 to 1.7 eV below those from internal photoemission, so such melts' barriers are left null where the cations are mostly Al or mostly Zr.", "against_photoemission": "This very pair wasn't compared. In the check's ZrO₂ on Si, the insulator's conduction edge over the channel's valence edge is 0.57 eV below the median of 3 series of measurements (whose values span 1.0 eV), and the barrier for holes is 0.30 eV above the median of 3 series of measurements (whose values span 0.6 eV). This design may miss by another amount.", "this_stack": {"electron_barrier_ev": null, "hole_barrier_ev": null, "r2scan_gap_at_one_k_point_ev": 1.218}, "mean_of_all_stacks": {"electron_barrier_ev": null, "hole_barrier_ev": null, "percent_with_a_gap": 80.0}, "partly_crystallised": false, "strongest_bragg_peak_of_the_cations": 0.264, "mean_atom_of_the_channel_faces": {"bonds_to_insulator_anions": 2.0, "bonds_to_insulator_cations": 0.0, "bonds_along_the_face": 0.0, "share_with_under_four_bonds": 0.0}, "largest_force_left_ev_angstrom": 0.046, "quench_ps": 13.8, "structure_from_learned_potential": {"lattice_angstrom": [[10.88, 0.0, 0.0], [0.0, 10.88, 0.0], [0.0, 0.0, 31.25]], "sites_fractional": [["Si", 0.9742, 0.9733, 0.4356], ["Si", 0.2735, 0.2725, 0.4346], ["Si", 0.0285, 0.5135, 0.4429], ["Si", 0.2439, 0.7185, 0.4403], ["Si", 0.5171, 0.0294, 0.4299], ["Si", 0.7214, 0.2346, 0.4367], ["Si", 0.4812, 0.4778, 0.4311], ["Si", 0.7554, 0.7794, 0.4385], ["Si", 0.1252, 0.3783, 0.3934], ["Si", 0.3718, 0.1303, 0.389], ["Si", 0.1256, 0.864, 0.3968], ["Si", 0.3715, 0.6203, 0.3901], ["Si", 0.625, 0.3722, 0.3897], ["Si", 0.8715, 0.1243, 0.3947], ["Si", 0.6244, 0.88, 0.3905], ["Si", 0.874, 0.6244, 0.4005], ["Si", 0.9986, 0.2494, 0.3505], ["Si", 0.245, 0.9949, 0.3502], ["Si", 0.9982, 0.745, 0.3512], ["Si", 0.2472, 0.4977, 0.3471], ["Si", 0.4992, 0.2511, 0.3461], ["Si", 0.7514, 0.0029, 0.3477], ["Si", 0.499, 0.7499, 0.3487], ["Si", 0.7544, 0.5034, 0.3508], ["Si", 0.125, 0.125, 0.3046], ["Si", 0.375, 0.375, 0.3046], ["Si", 0.125, 0.625, 0.3046], ["Si", 0.375, 0.875, 0.3046], ["Si", 0.625, 0.125, 0.3046], ["Si", 0.875, 0.375, 0.3046], ["Si", 0.625, 0.625, 0.3046], ["Si", 0.875, 0.875, 0.3046], ["Si", 0.0, 0.0, 0.2611], ["Si", 0.25, 0.25, 0.2611], ["Si", 0.0, 0.5, 0.2611], ["Si", 0.25, 0.75, 0.2611], ["Si", 0.5, 0.0, 0.2611], ["Si", 0.75, 0.25, 0.2611], ["Si", 0.5, 0.5, 0.2611], ["Si", 0.75, 0.75, 0.2611], ["Si", 0.125, 0.375, 0.2176], ["Si", 0.375, 0.125, 0.2176], ["Si", 0.125, 0.875, 0.2176], ["Si", 0.375, 0.625, 0.2176], ["Si", 0.625, 0.375, 0.2176], ["Si", 0.875, 0.125, 0.2176], ["Si", 0.625, 0.875, 0.2176], ["Si", 0.875, 0.625, 0.2176], ["Si", 0.0, 0.25, 0.1741], ["Si", 0.25, 0.0, 0.1741], ["Si", 0.0, 0.75, 0.1741], ["Si", 0.25, 0.5, 0.1741], ["Si", 0.5, 0.25, 0.1741], ["Si", 0.75, 0.0, 0.1741], ["Si", 0.5, 0.75, 0.1741], ["Si", 0.75, 0.5, 0.1741], ["Si", 0.125, 0.125, 0.1306], ["Si", 0.375, 0.375, 0.1306], ["Si", 0.125, 0.625, 0.1306], ["Si", 0.375, 0.875, 0.1306], ["Si", 0.625, 0.125, 0.1306], ["Si", 0.875, 0.375, 0.1306], ["Si", 0.625, 0.625, 0.1306], ["Si", 0.875, 0.875, 0.1306], ["Si", 0.0029, 0.9996, 0.088], ["Si", 0.2486, 0.2542, 0.0846], ["Si", 0.0024, 0.4983, 0.0843], ["Si", 0.2502, 0.7524, 0.0848], ["Si", 0.4987, 0.0035, 0.0856], ["Si", 0.7507, 0.2511, 0.0872], ["Si", 0.4917, 0.5092, 0.0888], ["Si", 0.7504, 0.7527, 0.0869], ["Si", 0.13, 0.381, 0.0365], ["Si", 0.3797, 0.133, 0.0404], ["Si", 0.1306, 0.8855, 0.0417], ["Si", 0.3777, 0.6319, 0.0398], ["Si", 0.624, 0.3886, 0.0496], ["Si", 0.8833, 0.128, 0.0452], ["Si", 0.6346, 0.8876, 0.0429], ["Si", 0.8763, 0.6286, 0.0429], ["Si", 0.0159, 0.2296, 0.9979], ["Si", 0.2326, 0.033, 0.9956], ["Si", 0.9835, 0.7756, 0.0024], ["Si", 0.2854, 0.4841, 0.9925], ["Si", 0.4986, 0.2842, 0.0025], ["Si", 0.7865, 0.9912, 0.9982], ["Si", 0.528, 0.7471, 0.0006], ["Si", 0.7215, 0.5266, 0.0036], ["O", 0.5185, 0.0257, 0.7006], ["O", 0.5352, 0.3469, 0.8302], ["O", 0.0439, 0.7223, 0.959], ["Zr", 0.7882, 0.4679, 0.7256], ["Zr", 0.052, 0.2224, 0.6964], ["La", 0.7586, 0.0644, 0.7246], ["Zr", 0.3724, 0.2384, 0.8287], ["O", 0.1436, 0.6097, 0.4578], ["O", 0.8429, 0.6957, 0.6025], ["O", 0.8046, 0.552, 0.5366], ["Zr", 0.0453, 0.2174, 0.8067], ["La", 0.6262, 0.7007, 0.9009], ["O", 0.6324, 0.9187, 0.886], ["La", 0.4878, 0.5618, 0.8022], ["O", 0.3833, 0.3717, 0.4513], ["O", 0.9447, 0.384, 0.7042], ["O", 0.8898, 0.1629, 0.6761], ["Zr", 0.4968, 0.6861, 0.5125], ["La", 0.5564, 0.9753, 0.8132], ["O", 0.6783, 0.1471, 0.7891], ["O", 0.6234, 0.3981, 0.7207], ["O", 0.6136, 0.6616, 0.5652], ["O", 0.436, 0.6274, 0.8742], ["O", 0.1244, 0.5551, 0.7268], ["O", 0.964, 0.9184, 0.8963], ["Zr", 0.7879, 0.7616, 0.543], ["O", 0.4981, 0.6343, 0.7296], ["O", 0.3251, 0.8407, 0.6879], ["O", 0.7948, 0.4262, 0.7944], ["O", 0.3898, 0.3759, 0.9856], ["O", 0.1375, 0.3533, 0.6548], ["O", 0.4082, 0.8333, 0.7874], ["Zr", 0.7162, 0.5233, 0.601], ["O", 0.9688, 0.7655, 0.5337], ["La", 0.4171, 0.6718, 0.6143], ["La", 0.2073, 0.4644, 0.5335], ["O", 0.9323, 0.2601, 0.956], ["O", 0.2546, 0.6102, 0.8112], ["O", 0.5722, 0.7896, 0.6575], ["O", 0.5537, 0.5113, 0.6383], ["O", 0.3003, 0.4056, 0.8486], ["O", 0.0153, 0.9149, 0.608], ["Zr", 0.182, 0.9591, 0.6426], ["Zr", 0.1834, 0.7006, 0.6916], ["O", 0.068, 0.5582, 0.88], ["La", 0.5735, 0.972, 0.6169], ["O", 0.7859, 0.9312, 0.8229], ["O", 0.8646, 0.8781, 0.4516], ["O", 0.1497, 0.2828, 0.5653], ["Zr", 0.3726, 0.1292, 0.7095], ["Zr", 0.9943, 0.4737, 0.6434], ["La", 0.8281, 0.7681, 0.6745], ["O", 0.2138, 0.7821, 0.6162], ["O", 0.4518, 0.8405, 0.5587], ["O", 0.2081, 0.0242, 0.5513], ["O", 0.5008, 0.8152, 0.9555], ["O", 0.7383, 0.9228, 0.5684], ["O", 0.9328, 0.6811, 0.8187], ["O", 0.481, 0.1015, 0.5534], ["O", 0.0729, 0.8712, 0.6859], ["Zr", 0.8123, 0.0133, 0.8774], ["Zr", 0.4601, 0.4645, 0.695], ["O", 0.1572, 0.7796, 0.7531], ["O", 0.1898, 0.0669, 0.7097], ["Zr", 0.4949, 0.8147, 0.7158], ["O", 0.5825, 0.2382, 0.9618], ["O", 0.7901, 0.647, 0.738], ["O", 0.7981, 0.3842, 0.879], ["Zr", 0.9084, 0.5132, 0.8458], ["O", 0.9286, 0.1971, 0.5405], ["Zr", 0.1894, 0.4608, 0.7723], ["O", 0.0363, 0.4024, 0.8142], ["Zr", 0.0994, 0.1482, 0.5224], ["Zr", 0.7918, 0.7685, 0.7886], ["La", 0.8892, 0.08, 0.6068], ["O", 0.756, 0.0551, 0.9516], ["O", 0.8401, 0.6461, 0.8947], ["O", 0.7446, 0.3056, 0.4818], ["O", 0.2248, 0.2311, 0.482], ["O", 0.1912, 0.1845, 0.8429], ["O", 0.0389, 0.0368, 0.4758], ["Zr", 0.2624, 0.2513, 0.6179], ["Zr", 0.7042, 0.287, 0.8279], ["O", 0.9234, 0.1477, 0.8501], ["O", 0.1375, 0.9597, 0.8082], ["O", 0.802, 0.5334, 0.662], ["O", 0.318, 0.5778, 0.6708], ["O", 0.1196, 0.1283, 0.9807], ["O", 0.1539, 0.2816, 0.7541], ["Zr", 0.2634, 0.5583, 0.8805], ["O", 0.6777, 0.3619, 0.5664], ["O", 0.4417, 0.9764, 0.4701], ["O", 0.6126, 0.1336, 0.4502], ["O", 0.7533, 0.9703, 0.6562], ["O", 0.6556, 0.6925, 0.8245], ["O", 0.0982, 0.5504, 0.5866], ["O", 0.8753, 0.8735, 0.9875], ["O", 0.9757, 0.1213, 0.7545], ["Zr", 0.0403, 0.7332, 0.5904], ["O", 0.8878, 0.4041, 0.598], ["O", 0.7472, 0.4456, 0.9615], ["O", 0.6456, 0.8706, 0.7521], ["O", 0.3669, 0.4338, 0.756], ["O", 0.6806, 0.7532, 0.4837], ["O", 0.1852, 0.7844, 0.8735], ["O", 0.1001, 0.1307, 0.6352], ["La", 0.1584, 0.0146, 0.8864], ["O", 0.0237, 0.6568, 0.6568], ["Zr", 0.2404, 0.7961, 0.8086], ["Zr", 0.0036, 0.7298, 0.8975], ["La", 0.517, 0.0334, 0.933], ["O", 0.6279, 0.6368, 0.9851], ["O", 0.4209, 0.0974, 0.8666], ["Zr", 0.0653, 0.947, 0.7461], ["O", 0.4012, 0.1436, 0.7745], ["O", 0.3803, 0.2908, 0.6778], ["O", 0.3722, 0.346, 0.5779], ["O", 0.3374, 0.0791, 0.6375], ["O", 0.6911, 0.1698, 0.8828], ["O", 0.291, 0.9969, 0.9492], ["O", 0.3333, 0.7553, 0.4802], ["O", 0.2574, 0.5316, 0.9448], ["La", 0.5198, 0.3006, 0.5283], ["Zr", 0.3743, 0.9775, 0.5286], ["O", 0.8911, 0.8842, 0.7424], ["Zr", 0.7619, 0.282, 0.9331], ["Zr", 0.8521, 0.379, 0.5307], ["O", 0.3805, 0.5867, 0.5452], ["O", 0.9991, 0.4373, 0.4873], ["O", 0.5334, 0.5351, 0.4755]]}, "structure_after_r2scan": {"lattice_angstrom": [[10.88, 0.0, 0.0], [0.0, 10.88, 0.0], [0.0, 0.0, 31.25]], "sites_fractional": [["Si", 0.9735, 0.9684, 0.4338], ["Si", 0.2687, 0.2723, 0.4338], ["Si", 0.028, 0.5126, 0.4426], ["Si", 0.2437, 0.7169, 0.4416], ["Si", 0.5102, 0.029, 0.4296], ["Si", 0.7192, 0.2293, 0.4348], ["Si", 0.4803, 0.4726, 0.4304], ["Si", 0.7545, 0.7772, 0.4383], ["Si", 0.1229, 0.3792, 0.3926], ["Si", 0.3674, 0.1296, 0.3884], ["Si", 0.1259, 0.8601, 0.3964], ["Si", 0.3715, 0.6196, 0.3911], ["Si", 0.6243, 0.3696, 0.389], ["Si", 0.871, 0.1214, 0.394], ["Si", 0.6206, 0.8783, 0.3914], ["Si", 0.8729, 0.6232, 0.4006], ["Si", 0.9975, 0.2483, 0.3499], ["Si", 0.2433, 0.9927, 0.3496], ["Si", 0.9976, 0.7428, 0.3508], ["Si", 0.2473, 0.4982, 0.347], ["Si", 0.4973, 0.2495, 0.3457], ["Si", 0.7488, 0.0006, 0.3477], ["Si", 0.4979, 0.7486, 0.3487], ["Si", 0.7538, 0.5021, 0.3503], ["Si", 0.125, 0.125, 0.3046], ["Si", 0.375, 0.375, 0.3046], ["Si", 0.125, 0.625, 0.3046], ["Si", 0.375, 0.875, 0.3046], ["Si", 0.625, 0.125, 0.3046], ["Si", 0.875, 0.375, 0.3046], ["Si", 0.625, 0.625, 0.3046], ["Si", 0.875, 0.875, 0.3046], ["Si", 0.0, 0.0, 0.2611], ["Si", 0.25, 0.25, 0.2611], ["Si", 0.0, 0.5, 0.2611], ["Si", 0.25, 0.75, 0.2611], ["Si", 0.5, 0.0, 0.2611], ["Si", 0.75, 0.25, 0.2611], ["Si", 0.5, 0.5, 0.2611], ["Si", 0.75, 0.75, 0.2611], ["Si", 0.125, 0.375, 0.2176], ["Si", 0.375, 0.125, 0.2176], ["Si", 0.125, 0.875, 0.2176], ["Si", 0.375, 0.625, 0.2176], ["Si", 0.625, 0.375, 0.2176], ["Si", 0.875, 0.125, 0.2176], ["Si", 0.625, 0.875, 0.2176], ["Si", 0.875, 0.625, 0.2176], ["Si", 0.0, 0.25, 0.1741], ["Si", 0.25, 0.0, 0.1741], ["Si", 0.0, 0.75, 0.1741], ["Si", 0.25, 0.5, 0.1741], ["Si", 0.5, 0.25, 0.1741], ["Si", 0.75, 0.0, 0.1741], ["Si", 0.5, 0.75, 0.1741], ["Si", 0.75, 0.5, 0.1741], ["Si", 0.125, 0.125, 0.1306], ["Si", 0.375, 0.375, 0.1306], ["Si", 0.125, 0.625, 0.1306], ["Si", 0.375, 0.875, 0.1306], ["Si", 0.625, 0.125, 0.1306], ["Si", 0.875, 0.375, 0.1306], ["Si", 0.625, 0.625, 0.1306], ["Si", 0.875, 0.875, 0.1306], ["Si", 0.0045, 0.9975, 0.0881], ["Si", 0.2495, 0.2522, 0.0848], ["Si", 0.0038, 0.496, 0.0847], ["Si", 0.252, 0.7498, 0.085], ["Si", 0.5002, 0.0008, 0.0857], ["Si", 0.7519, 0.2492, 0.0876], ["Si", 0.4936, 0.5065, 0.0884], ["Si", 0.7515, 0.7499, 0.0872], ["Si", 0.13, 0.3768, 0.0366], ["Si", 0.3797, 0.1289, 0.0407], ["Si", 0.1316, 0.881, 0.0418], ["Si", 0.377, 0.6272, 0.0393], ["Si", 0.6241, 0.3823, 0.0493], ["Si", 0.8818, 0.1242, 0.0456], ["Si", 0.6341, 0.8825, 0.0429], ["Si", 0.8749, 0.6223, 0.0433], ["Si", 0.0158, 0.2237, 0.9986], ["Si", 0.2328, 0.0287, 0.9961], ["Si", 0.9835, 0.7691, 0.0041], ["Si", 0.2856, 0.4767, 0.993], ["Si", 0.4986, 0.2777, 0.0022], ["Si", 0.7874, 0.9847, 0.999], ["Si", 0.529, 0.7397, 0.0009], ["Si", 0.7219, 0.518, 0.003], ["O", 0.5132, 0.0064, 0.6993], ["O", 0.5333, 0.336, 0.8302], ["O", 0.0426, 0.7079, 0.9616], ["Zr", 0.7873, 0.4546, 0.7245], ["Zr", 0.0477, 0.2077, 0.6967], ["La", 0.7547, 0.0493, 0.7241], ["Zr", 0.3757, 0.2209, 0.8274], ["O", 0.1442, 0.6066, 0.4584], ["O", 0.8453, 0.6744, 0.6015], ["O", 0.8003, 0.5389, 0.5353], ["Zr", 0.0493, 0.1919, 0.8073], ["La", 0.6263, 0.6863, 0.9008], ["O", 0.6349, 0.9032, 0.8871], ["La", 0.4883, 0.5505, 0.8014], ["O", 0.3813, 0.3677, 0.4506], ["O", 0.9458, 0.3713, 0.7039], ["O", 0.8849, 0.153, 0.6755], ["Zr", 0.4977, 0.6708, 0.5141], ["La", 0.5583, 0.9565, 0.814], ["O", 0.6799, 0.1339, 0.7895], ["O", 0.6218, 0.3843, 0.7203], ["O", 0.6119, 0.6458, 0.5658], ["O", 0.4395, 0.6056, 0.8754], ["O", 0.1249, 0.5376, 0.7325], ["O", 0.959, 0.896, 0.8987], ["Zr", 0.7896, 0.7448, 0.5428], ["O", 0.4936, 0.6184, 0.7287], ["O", 0.3211, 0.8157, 0.6871], ["O", 0.7913, 0.4154, 0.7938], ["O", 0.3924, 0.3713, 0.9847], ["O", 0.134, 0.334, 0.6539], ["O", 0.4069, 0.8181, 0.7882], ["Zr", 0.7125, 0.5056, 0.6005], ["O", 0.9696, 0.7537, 0.5329], ["La", 0.4119, 0.6549, 0.6149], ["La", 0.2085, 0.4448, 0.5319], ["O", 0.9328, 0.2551, 0.9566], ["O", 0.2576, 0.5982, 0.8124], ["O", 0.5673, 0.772, 0.6566], ["O", 0.5499, 0.492, 0.638], ["O", 0.2944, 0.3893, 0.846], ["O", 0.0038, 0.8895, 0.6127], ["Zr", 0.1782, 0.9377, 0.6433], ["Zr", 0.1808, 0.6767, 0.6956], ["O", 0.0706, 0.5447, 0.8782], ["La", 0.5706, 0.9529, 0.6152], ["O", 0.7885, 0.916, 0.8229], ["O", 0.8629, 0.8768, 0.4512], ["O", 0.1412, 0.2699, 0.5661], ["Zr", 0.3687, 0.1112, 0.7089], ["Zr", 0.9922, 0.4551, 0.6412], ["La", 0.8355, 0.7558, 0.6724], ["O", 0.2159, 0.7764, 0.6091], ["O", 0.4516, 0.8226, 0.5589], ["O", 0.2032, 0.0161, 0.5507], ["O", 0.501, 0.8054, 0.9554], ["O", 0.739, 0.9057, 0.5685], ["O", 0.9289, 0.661, 0.8162], ["O", 0.4761, 0.0752, 0.5538], ["O", 0.0736, 0.8462, 0.6875], ["Zr", 0.8134, 0.9956, 0.8782], ["Zr", 0.4566, 0.4452, 0.6948], ["O", 0.155, 0.7641, 0.7554], ["O", 0.187, 0.0475, 0.7101], ["Zr", 0.4939, 0.7988, 0.7149], ["O", 0.5809, 0.2283, 0.9614], ["O", 0.7872, 0.6342, 0.7361], ["O", 0.7984, 0.3699, 0.8782], ["Zr", 0.9097, 0.4966, 0.8451], ["O", 0.9243, 0.1826, 0.5388], ["Zr", 0.1921, 0.4383, 0.7767], ["O", 0.0333, 0.3755, 0.8159], ["Zr", 0.0958, 0.1393, 0.521], ["Zr", 0.7912, 0.7537, 0.7873], ["La", 0.8881, 0.0623, 0.6066], ["O", 0.7563, 0.0474, 0.9523], ["O", 0.8415, 0.63, 0.8941], ["O", 0.7447, 0.298, 0.48], ["O", 0.216, 0.2356, 0.4813], ["O", 0.1989, 0.1653, 0.843], ["O", 0.0435, 0.0294, 0.4734], ["Zr", 0.258, 0.2299, 0.6168], ["Zr", 0.7008, 0.2763, 0.8272], ["O", 0.9468, 0.1178, 0.8558], ["O", 0.134, 0.949, 0.8081], ["O", 0.8018, 0.5159, 0.6607], ["O", 0.3118, 0.5559, 0.6709], ["O", 0.119, 0.1226, 0.981], ["O", 0.1545, 0.2628, 0.7547], ["Zr", 0.2659, 0.5398, 0.8803], ["O", 0.6732, 0.3466, 0.5646], ["O", 0.43, 0.9858, 0.4701], ["O", 0.6087, 0.1312, 0.4494], ["O", 0.7524, 0.9553, 0.6558], ["O", 0.6518, 0.6849, 0.8241], ["O", 0.0943, 0.5324, 0.5849], ["O", 0.8787, 0.869, 0.9882], ["O", 0.9724, 0.1054, 0.7544], ["Zr", 0.0439, 0.7156, 0.5889], ["O", 0.8824, 0.3873, 0.5964], ["O", 0.7459, 0.4374, 0.9604], ["O", 0.6434, 0.8563, 0.7513], ["O", 0.3671, 0.4145, 0.7567], ["O", 0.6818, 0.746, 0.4836], ["O", 0.1821, 0.775, 0.8744], ["O", 0.0965, 0.11, 0.6355], ["La", 0.1463, 0.003, 0.8878], ["O", 0.031, 0.6348, 0.6564], ["Zr", 0.239, 0.7844, 0.8102], ["Zr", 0.005, 0.7111, 0.9001], ["La", 0.5163, 0.0221, 0.9326], ["O", 0.6293, 0.6297, 0.9854], ["O", 0.4326, 0.0843, 0.8653], ["Zr", 0.0635, 0.9302, 0.7464], ["O", 0.4029, 0.1256, 0.7736], ["O", 0.3776, 0.2722, 0.6768], ["O", 0.3684, 0.3194, 0.5752], ["O", 0.332, 0.0589, 0.6374], ["O", 0.7001, 0.1565, 0.8816], ["O", 0.2906, 0.9929, 0.9495], ["O", 0.3296, 0.7593, 0.4824], ["O", 0.2529, 0.5202, 0.945], ["La", 0.5194, 0.2704, 0.5271], ["Zr", 0.3641, 0.953, 0.5278], ["O", 0.8884, 0.8697, 0.7415], ["Zr", 0.7627, 0.2704, 0.9332], ["Zr", 0.8506, 0.3673, 0.5292], ["O", 0.377, 0.5716, 0.5443], ["O", 0.9969, 0.4324, 0.4861], ["O", 0.5352, 0.5289, 0.4744]]}, "definitions": "The barrier for holes is the channel's valence edge less the insulator's, and that for electrons is the insulator's conduction edge less the channel's. By our own rule, the glass's valence edge passes over one filled level for every 20 anions, which in oxides usually puts it 0.2 to 0.7 eV under the highest, and with nitrogen can put it further. Its conduction edge passes over up to as many empty levels that are spread over fewer than ten atoms.", "run_times": ["r²SCAN and HSE06 on the channel's crystal in our DFT code (8 atoms): 26 s on 16 vCPUs (Intel Xeon).", "melt, quench and vibrations of the glass with PET-MAD, 6 runs (97 atoms): 1,274 to 2,112 s each on 4 vCPUs (AMD EPYC, Intel Xeon).", "r²SCAN relaxation of the glass in our DFT code, 6 runs (97 atoms): 145 to 419 s each on 16 vCPUs (AMD EPYC).", "levels of the glass in our DFT code, once with HSE06 and twice with dielectric-dependent PBE0, 6 runs (97 atoms): 240 to 477 s each on 16 vCPUs (AMD EPYC, Intel Xeon).", "melt and quench of the insulator on the channel with PET-MAD, 10 runs (218 atoms): 539 to 1,096 s each on 16 vCPUs (AMD EPYC, Intel Xeon).", "r²SCAN relaxation of the stack in our DFT code, 10 runs (218 atoms): 180 to 417 s each on 16 vCPUs (AMD EPYC, Intel Xeon)."]}